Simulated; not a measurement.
{"formula": "Ba5Mo2O10", "space_group": "Cc", "property": "surface energy and band edges", "of": {"face": "(1 1 0)", "terminations": ["Ba2O (out of Ba4O3), with O at 0.19 Å beneath it as cut", "Ba2O2 (out of Ba4O3), with O at 0.22 Å and O at 0.75 Å beneath it as cut"]}, "method": {"name": "r²SCAN+U (U = 2.7 eV on Mo) on a slab", "program": "dft"}, "notes": ["Those differ slightly, which adds to the error of any difference between the runs, and can by itself fail a check.", "The cut shares one plane's atoms unevenly between the two sides, and a face that ends in a whole plane can have very different values.", "The cut breaks 24.9 Ba–O (2.47 to 3.33 Å) bonds per nm², for the two new faces together.", "The slab's two sides differ, so its energy and stress are their means, and any pair of numbers is in the order of the terminations.", "With a U, the d or f electrons at a face may have several states, and no other was sought.", "The slab is bare and stoichiometric. A learned potential (PET-OMat) chose its cut.", "The remaining notes are on the crystal's structure and ground state.", "The gap in r²SCAN+U may be too narrow, but a U on Mo or W can also open a gap in a crystal that is really a metal.", "r²SCAN+U can choose the wrong magnetic order, or give one to a crystal that really has none.", "A U can give moments to a compound with one d electron that really has none, as it does the metal SrVO₃, and VO₂, whose ions really pair."], "caution": "Some of these results are doubtful; see the notes after them.", "values": {"mean_surface_energy_J_per_m2": null, "ionisation_energy_eV": null, "electron_affinity_eV": null}, "structure": {"cell": {"a": 6.073, "b": 10.513, "c": 17.877, "beta": 90.46}, "sites": [["Ba", "4a", 0, 0, 0], ["Ba", "4a", 0.0042, -0.0027, 0.2283], ["Ba", "4a", 0.0137, 0.3365, 0.1156], ["Ba", "4a", 0.0079, 0.3164, 0.8825], ["Ba", "4a", 0.0249, 0.3458, 0.3451], ["Mo", "4a", 0.0117, 0.333, 0.5349], ["Mo", "4a", 0.4984, 0.1658, 0.1919], ["O", "4a", 0.2181, 0.4185, 0.6145], ["O", "4a", 0.2468, 0.2428, 0.4948], ["O", "4a", 0.234, 0.2732, 0.7454], ["O", "4a", 0.2493, 0.231, 0.2424], ["O", "4a", 0.2805, 0.098, 0.1085], ["O", "4a", 0.3033, 0.2594, 0.9726], ["O", "4a", 0.431, 0.4283, 0.364], ["O", "4a", 0.4908, 0.3153, 0.1175], ["O", "4a", 0.461, 0.0068, 0.2458], ["O", "4a", 0.4877, 0.0174, 0.9799]], "relaxed_in": "r²SCAN+U (U = 2.7 eV on Mo)", "starting_structure": "a guess, made by putting other elements into another crystal's structure, and relaxing or resizing it with learned potentials", "slab": {"atoms": 204, "thickness_A": 15.8, "surface_cell": {"a": 12.14, "b": 17.88, "gamma": 90.2}}}, "ground_state": {"method": "r²SCAN+U", "program": "dft", "energy_above_hull_meV_per_atom": 30, "magnetic_order": "antiferromagnetic"}, "notes_on_the_results": {"notes": ["As cut, the slab has an electric field inside, from a polar cut or from charge that passes between its sides, and it wasn't relaxed. Another termination of this face needn't have one. Such a field tilts a slab's levels, and makes its energy depend on its thickness. So its figures are unreliable, and none is given as a value.", "The remaining notes are on the crystal's structure and ground state.", "A U works against bonds between atoms of Mo or W, and favours moments in their place. In this crystal, atoms of Mo or W have moments, and their polyhedra share edges or faces. Not all such neighbours really bond. But if these do, their moments, their couplings and the gap may be false, and a form with shorter bonds may be more stable. An oxide may also seem much more stable than it is: of 36 with such moments, the U lowered the energy above the hull in 28, and by over 100 meV per atom in 11."], "on_the_method": {"known_error": "None applies, since it gives no value."}}, "run_times": {"this_property": ["The learned potential PET-OMat, first guess at the structure, which DFT may not use (68 atoms): 14 s on 4 vCPUs (AMD EPYC).", "The learned potential PET-OMat, screening and relaxations of candidate slabs, 5 runs: from 8 s (at most 96 atoms) to 7.5 min (at most 200 atoms, 3 faces) on 16 vCPUs (AMD EPYC), summing to 20 min.", "r²SCAN+U single point, 14 runs (spin-polarised): from 36 s (68 atoms, 2 k-points, cell with vacuum) to 21 min (204 atoms, 4 k-points, cell with vacuum) on 16 vCPUs, summing to 62 min.", "r²SCAN+U single point, 6 runs (spin-polarised): from 4.6 min (68 atoms, 216 k-points) to 65 min (204 atoms, 20 k-points, cell with vacuum) on 32 vCPUs, summing to 3.4 h.", "r²SCAN+U relaxation in a fixed cell, 8 runs (spin-polarised): from 1.9 min (68 atoms, 3 k-points, cell with vacuum, 9 steps) to 7.2 min (68 atoms, 3 k-points, cell with vacuum, 21 steps) on 16 vCPUs, summing to 35 min.", "r²SCAN+U relaxation in a fixed cell (136 atoms, 12 k-points, spin-polarised, cell with vacuum, 10 steps): 13 min on 32 vCPUs (AMD EPYC).", "r²SCAN+U single point with band energies, 4 runs (spin-polarised): from 18 s (68 atoms, 6 k-points, bands at 1 k-point) to 15 min (136 atoms, 15 k-points, bands at 17 k-points, cell with vacuum) on 16 vCPUs (AMD EPYC), summing to 40 min.", "r²SCAN+U single point, 2 runs (spin-polarised, cell with vacuum): 24 min (136 atoms, 8 k-points) and 2.9 h (204 atoms, 4 k-points) on 32 vCPUs.", "r²SCAN+U single point, with its SCF unconverged, 3 runs (204 atoms, 4 k-points, spin-polarised, cell with vacuum): 40 min to 2.0 h each on 32 vCPUs, summing to 3.9 h.", "r²SCAN+U single point, out of memory, 2 runs (204 atoms, 4 k-points, spin-polarised, cell with vacuum): 22 s each on 32 vCPUs.", "HSE06 single point with band energies (68 atoms, 4 k-points, bands at 1 k-point, spin-polarised): 2.6 min on 32 vCPUs (AMD EPYC).", "PBEsol+U single point, 2 runs (68 atoms, 4 k-points, spin-polarised): 38 to 58 s each on 4 vCPUs (AMD EPYC).", "PBEsol+U search for the lowest filling of the orbitals (68 atoms, 4 k-points, spin-polarised, light settings): 3.3 min on 16 vCPUs (AMD EPYC).", "HSE06 single point with band energies (68 atoms, 4 k-points, bands at 1 k-point, spin-polarised): 12 min on 32 vCPUs (AMD EPYC).", "HSE06 single point, 2 runs (68 atoms, 2 k-points, spin-polarised, cell with vacuum): 26 to 33 min each on 32 vCPUs (AMD EPYC).", "Together these used 427 vCPU-hours.", "These runs were for 7 cuts of its faces together."]}}